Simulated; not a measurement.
{"formula": "Sr3Co3O8", "space_group": "Cm", "property": "relaxed structure and formation energy", "method": {"name": "r²SCAN+U (U = 2.3 eV on Co)", "program": "dft", "known_error": "On oxides and halides with a U in our tests, it missed measured formation enthalpies by 0.03 eV per atom and volumes by 1% on average. Its competing phases and elements may have used any of our builds. Put on one zero, their energies agreed within 0.13 meV per atom in nine of ten, but about one magnetic run in fifty ended in another state."}, "notes": ["A learned potential took the relaxation's first steps, and DFT finished it. No distortion of lower symmetry was looked for, except any that an order of spins or orbitals brings, so the crystal may be unstable against one.", "The hull is built from a list of measured and predicted phases of these elements, in the same method. Most of those were relaxed by a learned potential and then loosely by DFT, which in a few left the potential's cell as it was.", "The energies of the metals with a U, and of O₂, F₂ and Cl₂, each have a shift that is fitted to measured formation enthalpies.", "A label such as Sr1 counts that element's sites, in the structure's order.", "The formation energy is relative to fcc Sr (ferromagnetic in r²SCAN, unlike the real metal; the moments lower that metal by about 8 meV per Sr atom), Co's fitted energy and O₂'s fitted energy.", "In our tests on oxides, the gap in r²SCAN with a U missed measured ones by 0.5 eV on average, and was about as often too wide as too narrow.", "r²SCAN+U can choose the wrong magnetic order, or give one to a crystal that really has none.", "With a U, an order of the d orbitals can distort a crystal far more than it really does."], "caution": "Some of these results are doubtful; see the notes after them.", "structure": {"cell": {"a": 7.846, "b": 7.851, "c": 11.925, "beta": 108.37}, "sites": [["Sr", "4b", 0, 0.2439, 0], ["Sr", "4b", 0.1616, 0.249, 0.3283], ["Sr", "4b", 0.3282, 0.2548, 0.6584], ["Co", "2a", 0.1545, 0, 0.8259], ["Co", "2a", 0.3248, 0, 0.1485], ["Co", "2a", 0.498, 0, 0.5114], ["Co", "2a", 0.6811, 0, 0.8326], ["Co", "2a", 0.8239, 0, 0.1615], ["Co", "2a", 0.9968, 0, 0.4902], ["O", "2a", 0.0781, 0, 0.1501], ["O", "2a", 0.1257, 0, 0.6733], ["O", "2a", 0.2299, 0, 0.4815], ["O", "2a", 0.29, 0, 0.9799], ["O", "2a", 0.5393, 0, 0.6798], ["O", "2a", 0.5741, 0, 0.1852], ["O", "2a", 0.7141, 0, 0.9976], ["O", "2a", 0.7701, 0, 0.5111], ["O", "2a", 0.9049, 0, 0.3179], ["O", "2a", 0.9172, 0, 0.8346], ["O", "4b", 0.1631, 0.2419, 0.8324], ["O", "4b", 0.3282, 0.2265, 0.1681], ["O", "4b", 0.492, 0.2279, 0.4808]], "relaxed_in": "r²SCAN+U (U = 2.3 eV on Co)", "before_relaxation": {"source": "a calculated one from the Materials Project", "space_group": "C2/m", "cell": {"a": 7.936, "b": 7.914, "c": 11.967, "beta": 108.57}, "sites": [["Sr", "4e", 0.25, 0.25, 0], ["Sr", "8j", 0.0852, 0.2433, 0.6717], ["Co", "4i", 0.0872, 0, 0.1626], ["Co", "4i", 0.2366, 0, 0.4956], ["Co", "4i", 0.4138, 0, 0.8211], ["O", "2a", 0, 0, 0], ["O", "2c", 0, 0, 0.5], ["O", "4f", 0.25, 0.25, 0.5], ["O", "4i", 0.1641, 0, 0.8234], ["O", "4i", 0.1975, 0, 0.3348], ["O", "4i", 0.3335, 0, 0.1454], ["O", "4i", 0.38, 0, 0.6492], ["O", "8j", 0.0823, 0.2741, 0.157]]}}, "values": {"formation_energy_eV_per_atom": -2.001, "energy_above_hull_meV_per_atom": 63, "band_gap_eV": 0.09, "gap_is_direct": false, "least_direct_gap_eV": 0.49, "density_g_per_cm3": 5.41, "volume_Å3_per_atom": 12.45, "magnetic_order": "ferrimagnetic", "kind_of_order_is_decided_in_this_method": false, "net_moment_μB_per_formula_unit": 3.0, "dimensions_of_bonding": 3, "is_polar": true, "nearest_neighbours_Å": {"Co–O": 1.76, "Sr–O": 2.55}, "neighbours": {"Sr1 and Sr3": "11 O at 2.55 to 3.05 Å", "Sr2": "10 O at 2.56 to 2.86 Å", "Co1 and Co2": "5 O at 1.76 to 1.94 Å", "Co3 and Co4": "5 O at 1.81 to 2.14 Å [CoO₅ square pyramid]", "Co5 and Co6": "6 O at 1.77 to 2.15 Å [CoO₆ octahedron, uneven bonds, angles 84 to 95°]", "O1, O3, O9, O10 and O11": "2 Co at 1.77 to 2.04 Å (167 to 179° apart) and 4 Sr at 2.56 to 2.83 Å", "O2 and O8": "2 Co (1 at 1.76 to 1.87 and 1 at 2.10 to 2.14 Å) (160 to 173° apart) and 4 Sr (2 at 2.55 to 2.60 and 2 at 2.86 to 2.99 Å)", "O4, O5, O6 and O7": "2 Co at 1.81 to 2.07 Å (154 to 162° apart) and 4 Sr (2 at 2.56 to 2.63 and 2 at 2.91 to 3.05 Å)", "O12 and O13": "2 Co (1 at 1.79 to 1.82 and 1 at 2.14 to 2.15 Å) (166 to 171° apart) and 4 Sr at 2.58 to 2.82 Å"}, "shortest_distances_of_other_pairs_Å": {"Sr–Co": 3.21, "Co–Co": 3.64, "Sr–Sr": 3.72}, "lowest_mixture_of_other_formulas": [{"formula": "Sr6Co5O15", "space_group": "R3", "share_of_atoms": 0.619, "formation_energy_eV_per_atom": -2.112, "structure_is_from": "the Materials Project"}, {"formula": "SrCo2O4", "space_group": "Pmmn", "share_of_atoms": 0.25, "formation_energy_eV_per_atom": -1.83, "structure_is_by_analogy": true}, {"formula": "Sr3Co2O6", "space_group": "R-3c", "share_of_atoms": 0.131, "formation_energy_eV_per_atom": -2.286, "structure_is_from": "the Materials Project"}], "energy_above_that_mixture_meV_per_atom": 63}, "notes_on_the_results": {"notes": ["The crystal's relaxation began in space group C2/m with 28 atoms in the primitive cell, and didn't keep that symmetry.", "Through their 11 O, Sr1 and Sr3 each share faces with 6 Sr and 6 Co, edges with 2 Co, and corners with 11 Sr. Through its 10 O, Sr2 shares faces with 6 Sr and 4 Co, edges with 4 Co, and corners with 10 Sr. Through their 5 O, Co1 to Co4 each share faces with 4 Sr, edges with 4 Sr, and corners with 5 Co (Co–O–Co 154 to 177°). Through their 6 O, Co5 and Co6 each share faces with 8 Sr, and corners with 6 Co (Co–O–Co 160 to 179°).", "No other structure of this formula was found to lie lower.", "The magnetic order is undecided, since the lowest states are too close to rank with confidence.", "Against the structure on which the magnetic orders were first compared, the lowest one's relaxation shifts atoms by up to 0.15 Å.", "Occupations of the d shells' natural orbitals, out of 1 for each spin, with U = 2.3 eV on Co: Co5, majority 1.00 × 3, 0.98, 0.95 and minority 0.99, 0.40, 0.25, 0.22, 0.16; Co6, majority 1.00 × 2, 0.99, 0.98, 0.97 and minority 1.00, 0.43, 0.21, 0.19, 0.18; Co4, majority 1.00, 0.99 × 2, 0.98, 0.97 and minority 0.99, 0.39, 0.32, 0.19, 0.16; Co1, majority 1.00 × 2, 0.99, 0.97, 0.70 and minority 0.99, 0.51, 0.37, 0.24, 0.22. Other sites are left out.", "The electrons with a U may settle in several states, and this is the lowest that a search found in this cell. The orbitals with a U have less symmetry than the starting structure, and the atoms were free to follow.", "The band gap is indirect, from the zone-boundary point k = (0.5, 0.5, 0) to Γ. Both edges of the gap belong to the majority spin. The least direct gap within one spin lies at a point near k = (0.46, 0, −0.3). Here k is in the reciprocal axes of the conventional cell."]}, "run_times": {"relaxation_and_ground_state": ["The learned potential PET-OMat, first guess at the structure, which DFT may not use (28 atoms): 7 s on 4 vCPUs (Intel Xeon).", "r²SCAN+U single point, 15 runs (28 atoms, spin-polarised): from 26 s (18 k-points, light settings) to 82 s (24 k-points) on 4 vCPUs (AMD EPYC), summing to 12 min.", "r²SCAN+U single point, 49 runs: from 9 s (28 atoms, 75 k-points, light settings) to 3.4 min (56 atoms, 36 k-points, spin-polarised, light settings) on 16 vCPUs, summing to 42 min.", "r²SCAN+U search for the lowest filling of the orbitals, 5 runs (28 atoms, 9 k-points, spin-polarised, light settings): 80 s to 9.9 min each on 4 vCPUs, summing to 37 min.", "r²SCAN+U relaxation, 17 runs: from 41 s (28 atoms, 120 k-points, 8 steps) to 9.0 min (28 atoms, 120 k-points, spin-polarised, 20 steps) on 16 vCPUs (AMD EPYC), summing to 74 min.", "r²SCAN+U single point, 11 runs (spin-polarised, light settings): from 46 s to 5.3 min (both of those: 28 atoms, 75 k-points) on 16 vCPUs (AMD EPYC), summing to 25 min.", "r²SCAN+U single point with band energies, 3 runs (28 atoms, 144 k-points, spin-polarised): from 66 s (bands at 22 k-points) to 3.1 min (bands at 165 k-points) on 16 vCPUs (AMD EPYC), summing to 5.3 min.", "Together these used 42 vCPU-hours."]}}